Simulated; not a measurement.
{"material": "amorphous Al₀.₆Mg₀.₄O₁.₃ on SiGe", "family": "amorphous insulators on silicon, germanium and other cubic channels", "design": {"channel": "SiGe", "host": "Al", "guest": "Mg", "share": 0.4, "nitrogen": 0}, "what": "one cell of amorphous Al₀.₆Mg₀.₄O₁.₃", "formula": "Al34Mg23O74", "method": "Quenched from the melt with the learned potential PET-MAD, which also gave the vibrations, and relaxed with its cell in r²SCAN (our DFT code). The gap with vibrations is from one snapshot, so its difference from the gap at rest is noisy. A gap is at Γ. It passes over one filled level for every 20 anions, and up to as many empty ones that are spread over fewer than ten atoms. The optical permittivity is from r²SCAN in VASP.", "check_against_measurements": {"summary": "This method failed its check, against internal photoemission from one group on 12 channels and photoemission from seven groups on silicon. Between channels, a change in the insulator's conduction edge over the channel's valence edge was 0.68 eV off (root mean square), where 0.5 was allowed and predicting no change gives 0.70. A change of insulator was 0.69 eV off for electrons, against 0.64, and 0.87 for holes, against 0.92. Without silica, both were about twice as far off as predicting no change. Against internal photoemission, the conduction edges of insulators other than silica lay 0.5 eV too low on silicon, on average, and 0.5 eV too high on germanium. Barriers for holes were 0.7 eV too high on average, and Al₂O₃'s and HfO₂'s on silicon 0.9 to 2.3 eV too high. Nine of the alloy channels weren't compared, SiGe among them. The channel's gap, which the barrier for electrons subtracts, is unchecked, as are the density, the permittivity and the bonds.", "properties": {}}, "caveats": ["By our own rule, a cell is partly crystallised if its cations' strongest Bragg peak is over half a perfect crystal's. Glassy ones have 0.15 to 0.4 of it, and some lie between.", "The hybrid's gaps of these glasses can miss those of real films by about 2 eV either way. Silica's is 9.9 eV against a measured 8.9 (Afanas'ev and Stesmans, 2000)."], "quench_ps": 13.8, "partly_crystallised": false, "density_g_cm3": 2.929, "optical_permittivity_zz": 2.711, "gap_ev": {"r2scan": 4.149, "hse06": 5.184, "dielectric_dependent_pbe0": 7.086, "dielectric_dependent_pbe0_with_vibrations": 6.652}, "cations": {"Al": {"anions_around": 4.382, "median_bond_angstrom": 1.789}, "Mg": {"anions_around": 4.522, "median_bond_angstrom": 2.024}}, "largest_force_left_ev_angstrom": 0.029, "structure_from_learned_potential": {"lattice_angstrom": [[11.455, 0.0, 0.0], [0.0, 11.455, 0.0], [0.0, 0.0, 11.455]], "sites_fractional": [["O", 0.0545, 0.611, 0.7807], ["Al", 0.5605, 0.9558, 0.2403], ["Al", 0.4468, 0.5834, 0.8496], ["Mg", 0.7124, 0.8988, 0.0299], ["O", 0.6917, 0.6199, 0.3168], ["O", 0.2805, 0.0381, 0.0283], ["O", 0.3579, 0.1492, 0.6651], ["O", 0.2018, 0.8318, 0.2693], ["Al", 0.756, 0.095, 0.5967], ["O", 0.1313, 0.4085, 0.875], ["Al", 0.7781, 0.1074, 0.1449], ["O", 0.5394, 0.7763, 0.7287], ["O", 0.3371, 0.49, 0.4618], ["Mg", 0.7849, 0.7338, 0.2283], ["O", 0.043, 0.152, 0.4753], ["O", 0.9124, 0.4677, 0.6937], ["O", 0.1591, 0.6917, 0.0837], ["Mg", 0.9063, 0.6986, 0.81], ["Al", 0.6732, 0.4685, 0.2781], ["O", 0.2967, 0.6339, 0.8831], ["O", 0.2191, 0.6861, 0.624], ["O", 0.9915, 0.3886, 0.4799], ["Mg", 0.6689, 0.1536, 0.9036], ["O", 0.7973, 0.5783, 0.9094], ["O", 0.1323, 0.0342, 0.645], ["Al", 0.1889, 0.6811, 0.7709], ["O", 0.707, 0.3682, 0.7558], ["O", 0.5669, 0.1069, 0.2748], ["Al", 0.0174, 0.9981, 0.5299], ["Al", 0.6482, 0.7336, 0.4095], ["Al", 0.0843, 0.7852, 0.1846], ["Mg", 0.0862, 0.9423, 0.7786], ["O", 0.5395, 0.2243, 0.7791], ["Mg", 0.5287, 0.2062, 0.1304], ["Mg", 0.446, 0.5274, 0.1377], ["O", 0.5518, 0.93, 0.086], ["Al", 0.6204, 0.1915, 0.4003], ["Al", 0.9665, 0.5587, 0.2965], ["O", 0.4553, 0.3761, 0.6427], ["Al", 0.2502, 0.7532, 0.9712], ["O", 0.7498, 0.4552, 0.527], ["O", 0.2152, 0.3115, 0.3658], ["Al", 0.6834, 0.597, 0.0143], ["Al", 0.4825, 0.2286, 0.6064], ["Mg", 0.3979, 0.1114, 0.3315], ["O", 0.5111, 0.4703, 0.2888], ["O", 0.3229, 0.8923, 0.6006], ["Mg", 0.2313, 0.9799, 0.1795], ["O", 0.2872, 0.2152, 0.8672], ["Al", 0.1619, 0.5443, 0.1436], ["O", 0.9573, 0.7133, 0.2432], ["O", 0.6796, 0.4775, 0.1139], ["O", 0.6942, 0.2163, 0.0734], ["Al", 0.991, 0.2625, 0.5693], ["O", 0.8561, 0.4535, 0.2636], ["Al", 0.8927, 0.5032, 0.5404], ["Mg", 0.1637, 0.4565, 0.439], ["Al", 0.3437, 0.4844, 0.6142], ["Al", 0.7343, 0.331, 0.609], ["Al", 0.1693, 0.1696, 0.3904], ["O", 0.7233, 0.075, 0.4419], ["Mg", 0.942, 0.1978, 0.8362], ["O", 0.7985, 0.1197, 0.7875], ["O", 0.4368, 0.4277, 0.8795], ["O", 0.6887, 0.9182, 0.8665], ["O", 0.0475, 0.9222, 0.1254], ["O", 0.122, 0.5453, 0.2944], ["O", 0.7042, 0.7358, 0.0812], ["O", 0.1481, 0.2616, 0.0458], ["Al", 0.8047, 0.9634, 0.7652], ["Mg", 0.806, 0.3592, 0.0897], ["O", 0.8865, 0.9959, 0.6178], ["O", 0.5626, 0.8321, 0.3302], ["Mg", 1.0, 0.0505, 0.2397], ["O", 0.6362, 0.2162, 0.5749], ["Al", 0.5726, 0.9177, 0.7666], ["O", 0.3409, 0.744, 0.4358], ["O", 0.1689, 0.8142, 0.8536], ["O", 0.8441, 0.2303, 0.5712], ["O", 0.5677, 0.6739, 0.5244], ["O", 0.5241, 0.6163, 0.9903], ["O", 0.8281, 0.0255, 0.0276], ["O", 0.6877, 0.3144, 0.3349], ["O", 0.2861, 0.4596, 0.1091], ["O", 0.6672, 0.9816, 0.6617], ["Al", 0.4232, 0.1427, 0.8357], ["O", 0.0657, 0.0763, 0.8941], ["Mg", 0.4159, 0.7461, 0.6085], ["O", 0.4908, 0.1298, 0.9809], ["Al", 0.2783, 0.0342, 0.5944], ["Al", 0.4251, 0.9784, 0.9953], ["O", 0.9241, 0.8754, 0.8274], ["O", 0.3685, 0.8318, 0.0164], ["O", 0.0804, 0.8533, 0.5108], ["Al", 0.1892, 0.1391, 0.9631], ["O", 0.1546, 0.1177, 0.2482], ["O", 0.2745, 0.0791, 0.4493], ["O", 0.0439, 0.2752, 0.7105], ["O", 0.4471, 0.9855, 0.8305], ["O", 0.911, 0.3101, 0.9618], ["Mg", 0.2152, 0.2635, 0.7195], ["Al", 0.3542, 0.8061, 0.295], ["Al", 0.2214, 0.7984, 0.5239], ["O", 0.7357, 0.9668, 0.2238], ["Mg", 0.9524, 0.7791, 0.425], ["O", 0.4135, 0.6838, 0.2177], ["Al", 0.0452, 0.3691, 0.9967], ["Al", 0.5451, 0.3859, 0.7751], ["Al", 0.6235, 0.6615, 0.6707], ["O", 0.8822, 0.1756, 0.2327], ["O", 0.407, 0.5947, 0.6954], ["O", 0.4695, 0.2211, 0.4488], ["Mg", 0.4381, 0.6021, 0.3814], ["Al", 0.0656, 0.4565, 0.744], ["O", 0.9451, 0.9659, 0.3799], ["O", 0.5995, 0.5449, 0.7755], ["Al", 0.7694, 0.5132, 0.7717], ["O", 0.3893, 0.2459, 0.2176], ["Mg", 0.2288, 0.2833, 0.1916], ["Mg", 0.2866, 0.3835, 0.948], ["Mg", 0.5063, 0.7588, 0.0887], ["O", 0.9458, 0.6097, 0.447], ["Al", 0.7918, 0.9618, 0.3695], ["Mg", 0.8613, 0.304, 0.3499], ["O", 0.7772, 0.6541, 0.6899], ["O", 0.3931, 0.9542, 0.2549], ["Mg", 0.3985, 0.3556, 0.3586], ["Mg", 0.9706, 0.9594, 0.9801], ["O", 0.0331, 0.4795, 0.097], ["O", 0.2001, 0.4288, 0.649], ["O", 0.7816, 0.8116, 0.4055]]}, "structure_after_r2scan": {"lattice_angstrom": [[11.254, -0.003, 0.177], [-0.003, 11.561, 0.11], [0.177, 0.11, 11.596]], "sites_fractional": [["O", 0.0576, 0.6199, 0.7917], ["Al", 0.5636, 0.9563, 0.2395], ["Al", 0.4474, 0.5845, 0.8483], ["Mg", 0.7153, 0.8948, 0.0167], ["O", 0.6914, 0.6237, 0.316], ["O", 0.2842, 0.04, 0.0339], ["O", 0.3583, 0.1453, 0.6651], ["O", 0.2065, 0.8313, 0.2701], ["Al", 0.75, 0.0921, 0.5937], ["O", 0.1367, 0.402, 0.8633], ["Al", 0.7768, 0.1029, 0.1423], ["O", 0.5316, 0.7708, 0.7295], ["O", 0.3344, 0.4868, 0.4598], ["Mg", 0.7813, 0.7464, 0.2266], ["O", 0.0374, 0.1484, 0.4739], ["O", 0.9199, 0.4714, 0.6962], ["O", 0.1583, 0.6912, 0.0896], ["Mg", 0.9005, 0.7032, 0.8096], ["Al", 0.6785, 0.4722, 0.2757], ["O", 0.301, 0.6427, 0.89], ["O", 0.2231, 0.7155, 0.6403], ["O", 0.9874, 0.3822, 0.4809], ["Mg", 0.6668, 0.1757, 0.897], ["O", 0.7957, 0.577, 0.9029], ["O", 0.1312, 0.0204, 0.6384], ["Al", 0.1935, 0.6925, 0.7835], ["O", 0.7063, 0.3658, 0.7645], ["O", 0.5726, 0.1085, 0.2723], ["Al", 0.0156, 0.9941, 0.5286], ["Al", 0.6431, 0.733, 0.4091], ["Al", 0.0877, 0.7857, 0.191], ["Mg", 0.0921, 0.9433, 0.7811], ["O", 0.537, 0.2284, 0.7772], ["Mg", 0.5286, 0.2025, 0.1251], ["Mg", 0.4451, 0.5287, 0.1361], ["O", 0.5583, 0.9328, 0.0861], ["Al", 0.6219, 0.1945, 0.397], ["Al", 0.9604, 0.5661, 0.3058], ["O", 0.4471, 0.3743, 0.6436], ["Al", 0.2537, 0.7575, 0.9801], ["O", 0.7472, 0.4553, 0.5467], ["O", 0.2103, 0.3128, 0.3599], ["Al", 0.6874, 0.5969, 0.0139], ["Al", 0.4773, 0.2304, 0.6021], ["Mg", 0.3998, 0.1136, 0.3298], ["O", 0.512, 0.4715, 0.2847], ["O", 0.3375, 0.9012, 0.5801], ["Mg", 0.2329, 0.9804, 0.1842], ["O", 0.2903, 0.2128, 0.8669], ["Al", 0.1557, 0.5412, 0.1392], ["O", 0.9548, 0.7177, 0.2513], ["O", 0.6873, 0.478, 0.1134], ["O", 0.6964, 0.2142, 0.0692], ["Al", 0.9909, 0.2556, 0.5719], ["O", 0.8561, 0.4603, 0.2714], ["Al", 0.8945, 0.4976, 0.5447], ["Mg", 0.1589, 0.4542, 0.4343], ["Al", 0.3403, 0.4843, 0.6105], ["Al", 0.7313, 0.3251, 0.6184], ["Al", 0.1649, 0.1713, 0.3872], ["O", 0.7208, 0.0769, 0.442], ["Mg", 0.9446, 0.1894, 0.836], ["O", 0.7975, 0.1109, 0.8007], ["O", 0.4365, 0.4298, 0.8822], ["O", 0.6923, 0.8894, 0.8564], ["O", 0.0521, 0.9213, 0.1293], ["O", 0.1147, 0.5406, 0.2888], ["O", 0.7066, 0.7346, 0.0795], ["O", 0.1524, 0.2624, 0.0421], ["Al", 0.8055, 0.9615, 0.7654], ["Mg", 0.8054, 0.3537, 0.0817], ["O", 0.8795, 0.9919, 0.6162], ["O", 0.5556, 0.8283, 0.3268], ["Mg", 0.9978, 0.0492, 0.2381], ["O", 0.6325, 0.2172, 0.5739], ["Al", 0.5698, 0.9098, 0.7675], ["O", 0.3366, 0.7377, 0.4345], ["O", 0.1703, 0.8208, 0.8683], ["O", 0.8414, 0.2245, 0.5851], ["O", 0.5652, 0.6747, 0.5272], ["O", 0.5279, 0.6156, 0.9879], ["O", 0.8317, 0.0156, 0.0329], ["O", 0.6912, 0.3188, 0.3367], ["O", 0.285, 0.4583, 0.1085], ["O", 0.6582, 0.9878, 0.6665], ["Al", 0.4249, 0.1382, 0.8322], ["O", 0.0715, 0.0735, 0.8972], ["Mg", 0.4098, 0.7436, 0.6109], ["O", 0.4955, 0.1297, 0.9762], ["Al", 0.28, 0.0375, 0.589], ["Al", 0.4298, 0.9799, 0.9981], ["O", 0.9287, 0.8775, 0.8275], ["O", 0.3737, 0.8344, 0.0218], ["O", 0.0787, 0.8515, 0.5034], ["Al", 0.1922, 0.1367, 0.9653], ["O", 0.1534, 0.1191, 0.2479], ["O", 0.2733, 0.0877, 0.4471], ["O", 0.0469, 0.2538, 0.707], ["O", 0.4478, 0.983, 0.8352], ["O", 0.9129, 0.3046, 0.9558], ["Mg", 0.2121, 0.2774, 0.7306], ["Al", 0.3617, 0.8065, 0.2968], ["Al", 0.2241, 0.8081, 0.5224], ["O", 0.7368, 0.9622, 0.2305], ["Mg", 0.9472, 0.7781, 0.43], ["O", 0.4148, 0.6831, 0.2161], ["Al", 0.0467, 0.3652, 0.9879], ["Al", 0.5392, 0.3867, 0.7729], ["Al", 0.6251, 0.664, 0.6676], ["O", 0.88, 0.1754, 0.2262], ["O", 0.3948, 0.589, 0.6978], ["O", 0.4688, 0.2241, 0.4456], ["Mg", 0.4334, 0.5995, 0.3749], ["Al", 0.0696, 0.4751, 0.746], ["O", 0.9435, 0.9664, 0.3803], ["O", 0.5966, 0.5439, 0.766], ["Al", 0.7682, 0.514, 0.7672], ["O", 0.391, 0.2472, 0.2149], ["Mg", 0.2279, 0.2843, 0.1888], ["Mg", 0.2884, 0.3771, 0.9525], ["Mg", 0.512, 0.758, 0.0875], ["O", 0.9472, 0.6085, 0.4545], ["Al", 0.7892, 0.9617, 0.3738], ["Mg", 0.867, 0.3047, 0.342], ["O", 0.7796, 0.6573, 0.6884], ["O", 0.3956, 0.9579, 0.2561], ["Mg", 0.3977, 0.3552, 0.3532], ["Mg", 0.9782, 0.9525, 0.9821], ["O", 0.0333, 0.475, 0.0832], ["O", 0.19, 0.4376, 0.6424], ["O", 0.7748, 0.8138, 0.4131]]}, "run_times": ["r²SCAN and HSE06 on the channel's crystal in our DFT code (8 atoms): 40 s on 16 vCPUs (AMD EPYC).", "melt, quench and vibrations of the glass with PET-MAD, 6 runs (131 atoms): 1,795 to 3,274 s each on 4 vCPUs (AMD EPYC, Intel Xeon).", "r²SCAN relaxation of the glass in our DFT code, 6 runs (131 atoms): 74 to 202 s each on 16 vCPUs (AMD EPYC, Intel Xeon).", "levels of the glass in our DFT code, once with HSE06 and twice with dielectric-dependent PBE0, 6 runs (131 atoms): 227 to 406 s each on 16 vCPUs (AMD EPYC).", "melt and quench of the insulator on the channel with PET-MAD, 10 runs (249 atoms): 573 to 1,415 s each on 16 vCPUs (AMD EPYC, Intel Xeon).", "r²SCAN relaxation of the stack in our DFT code, 10 runs (249 atoms): 131 to 467 s each on 16 vCPUs (AMD EPYC, Intel Xeon)."]}